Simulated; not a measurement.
{"formula": "Ca3AlN3", "space_group": "Cmce", "property": "spin–orbit splittings at the band edges", "method": {"name": "r²SCAN with spin–orbit coupling", "program": "dft", "known_error": "In our tests on 11 semiconductors with no atom heavier than tellurium, r²SCAN's split-off energies were typically 5% under the measured ones (in Carrier and Wei, arXiv:cond-mat/0403409), while its gaps are usually too narrow, and its spin splittings have had only one test against measurement (Sakano et al., arXiv:1205.3005)."}, "notes": ["The bands, and so the gap, were made self-consistent with spin–orbit coupling, with no atom moved.", "The crystal has an inversion, which with time reversal keeps every level twofold, so no band's spins are split.", "Coordinates of k are in the reciprocal axes of the conventional cell.", "The remaining notes are on the crystal's structure and ground state.", "The gap in r²SCAN is typically 20 to 30% too narrow, by our tests."], "caution": "The crystal's structure or ground state is in some doubt; see the notes after the results.", "structure": {"cell": {"a": 14.91, "b": 5.514, "c": 9.682}, "sites": [["Ca", "8f", 0, 0.1288, 0.1615], ["Ca", "16g", 0.1814, 0.1458, 0.8645], ["Al", "8d", 0.4133, 0, 0], ["N", "8f", 0, 0.2034, 0.4074], ["N", "16g", 0.1567, 0.205, 0.6166]], "relaxed_in": "r²SCAN", "starting_structure": "a calculated one from the Alexandria database"}, "values": {"r²SCAN_gap_without_the_coupling_eV": 2.49, "r²SCAN_gap_with_the_coupling_eV": 2.49, "valence_top_at": "zone-boundary point k = (1, 0, 0)", "conduction_bottom_at": "Γ", "valence_spin_splitting_meV": 0, "valence_spin_splitting_coefficient_α_eV_Å": 0, "conduction_spin_splitting_meV": 0, "conduction_spin_splitting_coefficient_α_eV_Å": 0}, "ground_state": {"method": "r²SCAN", "program": "dft", "energy_above_hull_meV_per_atom": 54, "magnetic_order": "none"}, "notes_on_the_results": {"notes": ["Without the coupling, neither edge is a threefold level that lies clear of the other bands, so no split-off energy is given.", "The remaining notes are on the crystal's structure and ground state.", "The crystal lies 54 meV per atom above another structure of this formula, one from the Materials Project in space group P2_1/c."]}, "run_times": {"this_property": ["r²SCAN+SOC single point with band energies (28 atoms, 24 k-points, with a search for the band edges over many further k-points): 26 s on 16 vCPUs (AMD EPYC)."]}}